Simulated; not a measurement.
{"formula": "CsSnI3", "space_group": "Pnma", "property": "the gap in a hybrid that is tuned to an exact condition in this crystal", "method": {"name": "an optimally tuned hybrid, starting from the crystal as relaxed in r²SCAN+rVV10", "program": "Our DFT code; Quantum ESPRESSO 7.5 and the patched development version 8.0dev_s227 for the tuning; Wannier90 4.0.3", "run_in": "an optimally tuned hybrid with spin–orbit coupling", "in_general": "It is a PBE-based variant of Wing et al.'s hybrid (arXiv:2012.03278). Exact exchange has a share 1/ε∞ at long range. At short range it is tuned until removing an electron from a valence Wannier function costs its level's depth. Elements beyond Ni bring spin–orbit coupling. On 16 simple solids' measured cells, ours missed measured gaps by 0.13 eV on average, 0.4 at worst, allowing for omitted zero-point motion. Quantum ESPRESSO gives the energies, Wannier90 the function, pydefect the images' term and our DFT code the bands. Our own scripts find the share and the function's level and spread, and take spin–orbit coupling and off-mesh edges from a simpler hybrid.", "caveats": ["With r²SCAN's permittivity in place of a hybrid's, this version's gaps lay 0.1 eV under the published method's on average in 16 solids, and 0.3 eV under at most.", "Two forms have this group. This is the black perovskite, and the yellow form is calculated apart."]}, "notes": ["The crystal as relaxed in r²SCAN+rVV10 was calculated, with no atom moved, in a hybrid based on PBE whose share of exact exchange changes smoothly with the distance between electrons, from one value to another, and is half-way at 1.3 Å. That distance, set by a range parameter of 0.2 per bohr, is held fixed. Quantum ESPRESSO and Wannier90 tuned the share, and our DFT code gave the bands.", "The share at short range was tuned on a Wannier function of the topmost isolated valence bands (9 per formula unit), the one whose mean level was highest in a first trial. Its centre is at I, and its spread is 2.88 Å²."], "values": {"band_gap_by_the_optimally_tuned_hybrid_in_eV": 1.14, "excess_of_the_least_direct_gap_over_the_band_gap_by_the_optimally_tuned_hybrid_in_eV": 0, "tuned_share_of_exact_exchange_at_short_range_in_%": 46.3, "spread_of_the_Wannier_function_that_it's_tuned_on_in_Å²": 2.88}, "structure": {"cell": {"a": 8.816, "b": 12.326, "c": 8.381}, "sites": [["Cs", "4c", 0.07, 0.25, 0.526], ["Sn", "4a", 0, 0, 0], ["I", "4c", 0.0018, 0.25, 0.0623], ["I", "8d", 0.1992, 0.5311, 0.3055]], "relaxed_in": "r²SCAN+rVV10", "starting_structure": "a calculated one from the Materials Project"}, "notes_on_the_results": {"notes": ["At long range the share is 14.7%, the inverse of the electronic permittivity, which by perturbation theory in r²SCAN is 6.80, the mean of the principal values 6.43, 6.62 and 7.35.", "In exact theory, taking an electron out of the highest filled level costs just that level's depth. A solid's bands are too spread out to show whether a hybrid obeys this, so it is asked of the function. In a cell of 40 atoms, with 0.25 eV added for the hole's periodic images, taking the electron out cost 0.35 eV more than the depth at a share of 26%, and 0.01 eV more than the depth at a share of 46%. A straight line through those gives the tuned share, 46.3%. An error of a tenth in the images' term would move that by 1.4 points.", "Band gap in the tuned hybrid, with spin–orbit coupling: 1.14 eV, direct, at Γ. Without the coupling the band gap is 1.50 eV. The change that the coupling makes was found on a coarser k-mesh."]}, "run_times": {"this_calculation": ["Our DFT code, r²SCAN DFPT permittivity and Born charges with their ground state (20 atoms, 24 k-points, 180-point k-mesh for the density and further k-points of its own for the field's response): 8.3 min on 16 vCPUs (AMD EPYC).", "pydefect, image-charge correction: 2 s on 4 vCPUs (AMD EPYC).", "Our DFT code, PBE-based global hybrid single point, 2 runs (20 atoms): 2.3 min (4 k-points) and 2.6 min (12 k-points) on 32 vCPUs (Intel Xeon).", "Our DFT code, PBE-based global hybrid single point with band energies, 2 runs (20 atoms, bands at 4 k-points): 3.6 min (4 k-points) and 8.4 min (12 k-points) on 32 vCPUs (Intel Xeon).", "Our DFT code, range-separated hybrid single point, 2 runs (20 atoms): 2.6 min (4 k-points) and 4.5 min (12 k-points) on 32 vCPUs (Intel Xeon).", "Our DFT code, r²SCAN+SOC single point with band energies (20 atoms, 18 k-points, with a search for the band edges over many further k-points): 36 s on 16 vCPUs (AMD EPYC).", "Our DFT code, PBE-based global hybrid+SOC single point (20 atoms, 4 k-points): 11 min on 32 vCPUs (AMD EPYC)."]}}